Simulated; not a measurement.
{"formula": "Ca5Ga6O14", "space_group": "Cmc2_1", "property": "orbital make-up of the electronic states", "method": {"name": "r²SCAN, with Löwdin's projections of the states", "program": "our DFT code", "known_error": "In our tests on 61 crystals, our DFT code and VASP agreed within 0.05 eV on a centre and 1 point on a share nine times in ten, but another choice of orbitals often changes a share by 10 to 60% of itself, and typically moves a centre by 0.1 eV, or by 0.3 for an early metal's d and 0.7 for a metal's p."}, "notes": ["Our DFT code projects the states on free atoms' orbitals, made orthogonal by Löwdin's method, and our own script averages over energy, so counts and shares are approximate.", "A shell's centre is the mean energy of the middle 80% of its filled states, over all its element's atoms, and its marks are the means around their 10% and 90% points. Its count includes its share of the bonds, so a formally empty shell has one too.", "What a shell has below the lowest energy that is counted, as in the 2s bands of N, O and F, is left out, so its count can be short.", "Energies are from the valence-band top, and states are counted down to −12 eV, or −17 for Ga 4s. A shell may have gaps between its marks, so its centre is a mean and needn't be a level. Weight in a distant band can pull a mark far out, and the centre too.", "The shares of the highest filled and the lowest empty state are means over any states that are degenerate with them. Those within 0.3 eV can differ, since a flatter band nearby can outweigh that state.", "The empty d shell of Ca is projected on for the shares, and not for the counts.", "The d shell of Ca is wide enough to take in part of the neighbours' states, so its weight in the filled states can be too high.", "The remaining notes are on the crystal's structure and ground state.", "The gap in r²SCAN is typically 20 to 30% too narrow, by our tests."], "caution": "Some of these results are doubtful; see the notes after them.", "structure": {"cell": {"a": 11.491, "b": 11.268, "c": 10.472}, "sites": [["Ca", "4a", 0, 0.0269, 0], ["Ca", "8b", 0.1427, 0.3161, 0.0453], ["Ca", "8b", 0.1586, 0.3998, 0.4974], ["Ga", "4a", 0, 0.1996, 0.3049], ["Ga", "4a", 0, 0.4997, 0.2799], ["Ga", "8b", 0.1437, 0.1453, 0.7371], ["Ga", "8b", 0.244, 0.097, 0.2688], ["O", "4a", 0, 0.1129, 0.6724], ["O", "4a", 0, 0.2005, 0.1314], ["O", "4a", 0, 0.3534, 0.3672], ["O", "4a", 0, 0.4883, 0.1082], ["O", "8b", 0.1253, 0.1245, 0.3795], ["O", "8b", 0.1263, 0.4342, 0.8665], ["O", "8b", 0.1608, 0.1494, 0.9097], ["O", "8b", 0.2138, 0.2781, 0.6626], ["O", "8b", 0.2345, 0.028, 0.654]], "relaxed_in": "r²SCAN", "starting_structure": "a calculated one from the Materials Project"}, "values": {"filled_shells": {"Ga 4s": {"electrons_per_atom": 0.5, "centre_eV": -5.02, "lower_mark_eV": -9.5, "upper_mark_eV": -3.5}, "Ga 4p": {"electrons_per_atom": 0.8, "centre_eV": -2.83, "lower_mark_eV": -4.9, "upper_mark_eV": -1.4}, "O 2p": {"electrons_per_atom": 5.1, "centre_eV": -1.64, "lower_mark_eV": -4.2, "upper_mark_eV": -0.3}}, "shares_within_0.3_eV_of_the_valence_band_top_percent": {"O 2p": 94, "Ca 3d": 3, "Ga 4p": 1, "the rest": 3}, "shares_within_0.3_eV_of_the_conduction_band_bottom_percent": {"Ga 4s": 21, "O 2p": 10, "Ga 4p": 2, "Ca 3d": 1, "the rest": 66}, "shares_of_the_highest_filled_state_percent": {"O 2p": 96, "Ca 3d": 1, "the rest": 3}, "shares_of_the_lowest_empty_state_percent": {"Ga 4s": 21, "O 2p": 7, "Ca 3d": 1, "Ga 4p": 1, "the rest": 70}}, "ground_state": {"method": "r²SCAN", "program": "our DFT code", "energy_above_hull_meV_per_atom": 2, "magnetic_order": "none"}, "notes_on_the_results": {"notes": ["The rest of the states lies in shells that aren't named, such as most elements' outer s, or in no orbital, as between the atoms. At the conduction-band bottom it is so large that the named shells are a poor description. Most metals' empty p shells aren't projected on, so their neighbours' counts and shares take in part of that weight."]}, "run_times": {"this_property": ["Our DFT code, r²SCAN single point with density of states, 2 runs (50 atoms, 3×3×3 k-mesh, 294-point k-mesh for the density of states): 3.0 to 3.6 min each on 16 vCPUs (AMD EPYC).", "Of these, the runs added for the analysis of the shells used 57 vCPU-minutes.", "Of these, the runs added for the analysis of the band edges used 48 vCPU-minutes."]}}